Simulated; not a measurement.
{"formula": "ScBO3", "space_group": "R-3c", "property": "point defect", "of": {"defect": "O vacancy"}, "method": {"name": "DD-RSH-CAM supercell at one k-point, with the atoms held where r²SCAN left them after a search in PBEsol, and corrected for its size", "program": "VASP 6.6.1, with our DFT code for the band gap and the permittivities, and pydefect 0.10.1 for the correction", "known_error": "Seven anion vacancies' levels were 0.2 eV from measured ones on average."}, "notes": ["Charges from +2 to −4 were calculated, in a supercell of 80 atoms whose images lie 9.5 Å apart. There, at one mean-value k-point, away from Γ, VASP relaxed 14 defect structures with PBEsol, and then, with r²SCAN, the best at each charge that the defect held. A relaxation stops, often at its first step in the second functional, once it is predicted to gain under 4 meV more in the first or 8 meV in the second, and that gain is counted. One that runs out of steps may have up to 50 meV left. The size correction (after Kumagai and Oba) uses a static permittivity of 12.6 to 13.4 by axis.", "A charge more negative than −2 would be unusual for this defect, and isn't counted.", "The remaining notes are on the crystal's structure and ground state.", "The gap in r²SCAN is typically 20 to 30% too narrow, by our tests."], "caution": "Some of these results are doubtful; see the notes after them.", "values": {"host_band_gap_eV": 8.38, "stable_charges": [2, 1, 0, -1, -2], "further_charges_may_be_stable": true, "transition_levels": [{"charges": "+2/+1", "above_valence_band_eV": 4.82, "below_conduction_band_eV": 3.56}, {"charges": "+1/0", "above_valence_band_eV": 4.87, "below_conduction_band_eV": 3.51}, {"charges": "0/-1", "above_valence_band_eV": 7.37, "below_conduction_band_eV": 1.01}, {"charges": "-1/-2", "above_valence_band_eV": 7.67, "below_conduction_band_eV": 0.72}]}, "structure": {"cell": {"a": 4.763, "c": 15.302}, "sites": [["Sc", "6b", 0, 0, 0], ["B", "6a", 0, 0, 0.25], ["O", "18e", 0.2893, 0, 0.25]], "relaxed_in": "r²SCAN", "starting_structure": "a measured one from the Crystallography Open Database"}, "ground_state": {"method": "r²SCAN", "program": "our DFT code", "energy_above_hull_meV_per_atom": 0, "magnetic_order": "none"}, "notes_on_the_results": {"notes": ["VASP then ran DD-RSH-CAM on seven of the defect's structures and on the perfect cell, with the atoms held. Those are the states that were stable in r²SCAN or might become so, and the hybrid hasn't tested any other charge. The valence-band top is the perfect cell's highest level, moved by r²SCAN's step from its k-point to the true top, and the gap of 8.4 eV is DD-RSH-CAM's by our DFT code. DD-RSH-CAM's share of exact exchange falls from 100% at short range to 28% at long range, which is the inverse of the crystal's electronic permittivity, and is half way between at 0.3 Å.", "As the Fermi level rises through the gap, the defect's charge seems to go from +2 to +1, then 0, then −1, then −2, then −3, then −4. (+2/+1) lies 4.82 eV above the valence-band top and 3.56 eV below the conduction-band bottom. (+1/0) lies 4.87 eV above the valence-band top and 3.51 eV below the conduction-band bottom. (0/−1) lies 7.37 eV above the valence-band top and 1.01 eV below the conduction-band bottom. (−1/−2) lies 7.67 eV above the valence-band top and 0.72 eV below the conduction-band bottom. (−2/−3) isn't settled, and came out 8.12 eV above the valence-band top and 0.27 eV below the conduction-band bottom. (−3/−4) isn't settled, and came out 8.33 eV above the valence-band top and 0.05 eV below the conduction-band bottom.", "Counting from the valence-band top, the study from r²SCAN's energies, in HSE06's gap of 6.3 eV, has (+2/+1) at 3.59 eV; (+1/0) at 3.61 eV; (0/−1) at 5.67 eV; (−1/−2) at 5.93 eV. That puts (+2/+1) 2.71 eV, (+1/0) 2.69 eV, (0/−1) 0.63 eV and (−1/−2) 0.36 eV below HSE06's conduction-band bottom.", "At a charge of +2, its nearest B (at first 1.38 Å away) moves about 0.6 Å outwards. At a charge of +1, with one unpaired electron and 45% of the atoms' spin on one B, its nearest B (at first 1.38 Å away) moves about 0.05 Å outwards. At a charge of 0, its nearest B (at first 1.38 Å away) moves about 0.2 Å inwards. At a charge of −1, with one unpaired electron and 77% of the atoms' spin on two Sc and one B, its nearest B (at first 1.38 Å away) moves about 0.3 Å inwards. At a charge of −2, its nearest B (at first 1.38 Å away) moves about 0.3 Å inwards.", "At a charge of −4, DD-RSH-CAM leaves a force of 0.9 eV/Å, net of any in the perfect cell, on an atom, so that state might gain up to some tenths of an eV by relaxing.", "That near the conduction-band bottom, and at so high a charge, (−2/−3) and (−3/−4) may not lie in the gap at all, given the error of the correction for the cell's size. At a charge of −3 or −4 the defect has more electrons than its kind usually holds. The extra electrons may be trapped on the host's atoms beside it, and no run shows whether they would be lower if trapped far away.", "The charge +1 is stable by only 0.02 eV, which is within this method's error, so it may not be stable at all. In the study in r²SCAN, the last electron at a charge of −2 is bound hardly more deeply, if at all, than one that traps itself in the perfect crystal, which gains 0.46 eV with its self-interaction avoided. So it may belong or pass to the host, and that charge may not be stable. In our tests on nine oxides of Zn, Cd or main-group metals, DD-RSH-CAM's gap was always wider than the measured one, by 0.7 eV on average. So this gap may be too wide, and levels may lie nearer one edge or both than is given."]}, "run_times": {"this_property": ["Our DFT code, r²SCAN DFPT permittivity and Born charges with their ground state (10 atoms, 108 k-points, further k-points of its own for the field's response): 12 s on 4 vCPUs (AMD EPYC).", "Our DFT code, RPA@r²SCAN dielectric matrix at one q-point with its ground state (10 atoms, 4 k-points, 899 empty bands, 150 eV screening cutoff): 7 s on 16 vCPUs (AMD EPYC).", "Our DFT code, DD-RSH-CAM single point (10 atoms, 4×4×4 k-mesh): 8 s on 16 vCPUs (AMD EPYC).", "Our DFT code, DD-RSH-CAM's screened stand-in single point with band energies (10 atoms, 4×4×4 k-mesh, bands at 1 k-point): 17 s on 16 vCPUs (AMD EPYC).", "Our DFT code, r²SCAN single point (10 atoms, 108 k-points): 5 s on 4 vCPUs (AMD EPYC).", "Our DFT code, HSE06 single point with band energies (10 atoms, 4×4×4 k-mesh, bands at 1 k-point): 11 s on 16 vCPUs (AMD EPYC).", "Our DFT code, r²SCAN single point with band energies (10 atoms, 196 k-points, bands at 4 k-points): 7 s on 4 vCPUs (AMD EPYC).", "Our DFT code, r²SCAN DFPT Γ-point phonons, permittivity and Born charges with their ground state (10 atoms, 108 k-points, further k-points of its own for the field's response): 11 s on 16 vCPUs (AMD EPYC).", "pydefect, finite-size charge corrections, 25 runs: 2 to 4 s each on 4 vCPUs, summing to 74 s.", "Its runs, timed or not, include those on the perfect crystal, and the semilocal search for the defect's structures."]}}